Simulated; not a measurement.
{"formula": "PbSiTe3", "space_group": "C2/m", "property": "orbital make-up of the electronic states", "method": {"name": "r²SCAN+rVV10, with Löwdin's projections of the states", "program": "our DFT code", "known_error": "In our tests on 61 crystals, our DFT code and VASP agreed within 0.05 eV on a centre and 1 point on a share nine times in ten, but another choice of orbitals often changes a share by 10 to 60% of itself, and typically moves a centre by 0.1 eV, or by 0.3 for an early metal's d and 0.7 for a metal's p."}, "notes": ["Our DFT code projects the states on free atoms' orbitals, made orthogonal by Löwdin's method, and our own script averages over energy, so counts and shares are approximate.", "A shell's centre is the mean energy of the middle 80% of its filled states, over all its element's atoms, and its marks are the means around their 10% and 90% points. Its count includes its share of the bonds, so a formally empty shell has one too.", "Energies are from the valence-band top, and states are counted down to −17 eV. A shell may have gaps between its marks, so its centre is a mean and needn't be a level. Weight in a distant band can pull a mark far out, and the centre too.", "The shares of the highest filled and the lowest empty state are means over any states that are degenerate with them. Those within 0.3 eV can differ, since a flatter band nearby can outweigh that state.", "The rest of the states lies in shells that aren't named, such as most elements' outer s, or in no orbital, as between the atoms.", "These states are calculated without spin–orbit coupling, which would split Pb 6p and Te 5p.", "The remaining notes are on the crystal's structure and ground state.", "Without spin–orbit coupling, the gap in r²SCAN+rVV10 of a compound of Pb, Bi or Po can be far wider than the real one, as it is in PbTe and Bi₂Te₃.", "With spin–orbit coupling a gap in r²SCAN+rVV10 is usually too narrow, so it needn't be nearer the real one than the gap without."], "structure": {"cell": {"a": 12.188, "b": 9.933, "c": 5.663, "beta": 92.2}, "sites": [["Pb", "4i", 0.1992, 0, 0.8896], ["Si", "4g", 0, 0.3277, 0], ["Te", "4i", 0.3942, 0, 0.248], ["Te", "8j", 0.1302, 0.2069, 0.2659]], "relaxed_in": "r²SCAN+rVV10", "starting_structure": "a calculated one from the Alexandria database"}, "values": {"filled_shells": {"Pb 6s": {"electrons_per_atom": 1.9, "centre_eV": -7.61, "lower_mark_eV": -9.5, "upper_mark_eV": -3.2}, "Pb 6p": {"electrons_per_atom": 1.8, "centre_eV": null, "lower_mark_eV": null, "upper_mark_eV": -0.9}, "Si 3p": {"electrons_per_atom": 2.5, "centre_eV": null, "lower_mark_eV": null, "upper_mark_eV": -2.0}, "Te 5s": {"electrons_per_atom": 1.8, "centre_eV": -10.59, "lower_mark_eV": -12.4, "upper_mark_eV": -5.5}, "Te 5p": {"electrons_per_atom": 4.3, "centre_eV": -2.18, "lower_mark_eV": -5.6, "upper_mark_eV": -0.4}}, "shares_within_0.3_eV_of_the_valence_band_top_percent": {"Te 5p": 92, "Pb 6p": 3, "Si 3p": 1, "Pb 6s": 1, "Te 5s": 1, "the rest": 2}, "shares_within_0.3_eV_of_the_conduction_band_bottom_percent": {"Te 5p": 43, "Pb 6p": 17, "Si 3p": 11, "Te 5s": 3, "the rest": 26}, "shares_of_the_highest_filled_state_percent": {"Te 5p": 96, "Pb 6p": 1, "Si 3p": 1, "the rest": 2}, "shares_of_the_lowest_empty_state_percent": {"Te 5p": 35, "Pb 6p": 25, "Si 3p": 6, "Te 5s": 5, "Pb 6s": 1, "the rest": 28}}, "ground_state": {"method": "r²SCAN+rVV10", "program": "our DFT code", "energy_above_hull_meV_per_atom": 56, "magnetic_order": "none"}, "notes_on_the_results": {"notes": ["Part of Pb 6p lies far down, among the s bands, which pull its lower mark down to −8.9 eV, and can pull its centre too, which comes out at −2.58 eV, so neither is given as a value.", "Part of Si 3p lies far down, among the s bands, which pull its lower mark down to −11.2 eV, and can pull its centre too, which comes out at −4.91 eV, so neither is given as a value."]}, "run_times": {"this_property": ["Our DFT code, r²SCAN+rVV10 single point with density of states (10 atoms, 80 k-points, 640-point k-mesh for the density of states): 57 s on 16 vCPUs (Intel Xeon)."]}}